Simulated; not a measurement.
{"material": "amorphous SiO₂/largely crystalline HfO₂ with an oxide layer of 75% B and 25% La", "family": "dipole layers between amorphous silica and largely crystalline hafnia", "design": {"dopant": "B", "codopant": "La", "share": 25}, "added_cations_1e14_per_cm2": {"B": 5.44, "La": 1.81}, "method": "Learned potentials made this structure. NEP89 quenched the two films, and PET-MAD relaxed them, and then, with every mass set to 25 u, melted the middle of the stack at 5000 K, held it at 3200 K for 4.5 ps, cooled it to 1400 K in 9 ps and then to 100 K, and relaxed it. r²SCAN at 500 eV (PAW, Γ point, dipole correction) then relaxed it for up to 12 steps, towards 0.12 eV/Å. Atoms tagged 0 stayed where the potentials put them, and those tagged 2 moved as one body. The undoped stacks' and crystalline oxides' values were calculated beforehand in the DFT code, with the same PAW files. A threshold shift is the vacuum step of a blank, which is the same stack with a layer of HfO₂, less this stack's.", "check_against_measurements": "This method missed its check: for six elements, differences between mean shifts were 0.32 V off, where 0.25 was allowed and predicting no change gives 0.44. That supports a large change's direction, and not its size. The other quantities are unchecked.", "limits": "There is no silicon channel, gate metal or fixed charge, and the layer was put at the interface by hand. The potentials have no explicit long-range electrostatics. PET-MAD's energies favour large dipoles more than r²SCAN's do, so it probably exaggerates differences between layers. The slab's free faces can set its gap. The melt's height is fixed by an assumed volume for each oxide, which the added thickness mostly repeats.", "note": "This is one small glass. Its step scatters from glass to glass by 0.6 to 1.2 V, depending on the layer, so only the mean of many is a prediction. A state's shares are as the DFT code divides it among the atoms, and another division would give other shares.", "zero_of_the_shifts": "The blank only adds HfO₂ to HfO₂, which should shift nothing, yet its vacuum step lies 0.26 ± 0.05 V from that of the stack with no layer, for an unknown cause. So the zero of these shifts is unsure by about that much, and those from the blank were mostly more negative than the measured ones.", "threshold_shift_of_all_cells_V": {"mean": -0.348, "standard_error": 0.078, "cells": 126, "mean_from_the_stack_with_no_layer": -0.085}, "r2SCAN": {"vacuum_step_hafnia_less_silica_eV": -2.615, "slab_gap_eV": 3.376, "highest_filled_state_shares": {"Si": 0.04, "O": 0.91, "Hf": 0.01, "La": 0.03, "B": 0.0}, "lowest_empty_state_shares": {"Si": 0.0, "O": 0.43, "Hf": 0.56, "La": 0.0, "B": 0.0}, "threshold_shift_V": 0.774, "largest_force_left_eV_per_angstrom": 0.11, "dopants": {"B": {"effective_coordination_number": 3.13, "oxygen_bond_angstrom": 1.389, "share_of_its_oxygens_on_Si": 0.13, "share_of_its_oxygens_on_Hf": 0.6}, "La": {"effective_coordination_number": 4.69, "oxygen_bond_angstrom": 2.39, "share_of_its_oxygens_on_Si": 0.36, "share_of_its_oxygens_on_Hf": 0.55}}, "Si_O_Si_bridges": 45, "oxygens_on_one_Si": 6, "O_O_bonds": 0}, "structure_from_the_learned_potentials": {"cell_angstrom": [10.5, 10.5, 29.0], "elements": "Si O O O O Si Si O O O Si O Si O O Si Si O Si Si O O O O O O O Si O O Si O O O O O O O Si O Si Si O O Si O Si O O O O Si O O O O Si O O O Si O O Si O O Si O O Si Si Si O O O O Hf O O Hf Hf O O O O O Hf O O O O O Hf O O O Hf O O O O O O Hf O O Hf Hf Hf O O O O O Hf O O Hf Hf Hf O O Hf O O Hf O O O O Hf Hf O O Hf O Hf O Hf Hf O Hf Hf O La B O B O O O La O B B O O O O B B O O O", "tags": "11111010010010001101010101001101001111001001101010010010000111100101101111211121121112111212112221221111212212122111111222222121212211222212222211111111111111111111", "positions_angstrom": [[7.507, 5.943, 11.737], [8.686, 9.696, 12.749], [3.767, 6.442, 9.839], [8.546, 1.947, 12.966], [10.156, 7.342, 12.864], [1.683, 9.349, 5.951], [9.151, 6.928, 9.635], [3.358, 4.165, 8.547], [4.925, 0.256, 5.708], [8.932, 8.285, 10.55], [9.61, 0.079, 6.135], [5.833, 0.377, 8.175], [3.055, 1.95, 11.431], [0.012, 7.313, 8.827], [5.95, 8.423, 5.379], [5.747, 9.278, 8.445], [8.557, 2.335, 10.003], [1.701, 2.815, 11.367], [7.364, 8.308, 6.223], [4.634, 3.238, 13.886], [2.105, 6.207, 7.794], [0.189, 4.675, 12.294], [8.967, 1.576, 5.957], [7.691, 4.69, 12.728], [4.511, 8.769, 7.5], [5.487, 8.58, 9.876], [7.072, 8.589, 7.806], [4.584, 9.181, 5.906], [7.318, 2.951, 10.887], [0.281, 0.556, 12.2], [1.116, 0.447, 8.256], [9.401, 8.609, 15.707], [8.209, 4.13, 6.647], [3.106, 8.949, 5.228], [1.501, 8.689, 11.772], [6.19, 6.096, 10.802], [6.195, 2.923, 13.493], [1.901, 6.09, 13.606], [8.014, 2.541, 6.879], [8.266, 6.064, 8.548], [9.178, 0.64, 12.173], [0.682, 6.831, 7.423], [0.907, 7.991, 6.344], [8.754, 0.845, 10.617], [8.903, 8.178, 12.206], [1.533, 2.036, 8.241], [7.45, 3.105, 12.514], [8.243, 2.182, 8.451], [1.405, 5.057, 10.035], [2.145, 10.183, 7.263], [6.48, 2.259, 6.472], [1.374, 10.187, 11.338], [10.131, 0.107, 7.693], [10.202, 5.732, 6.767], [3.922, 2.43, 12.678], [7.892, 6.78, 6.054], [8.597, 5.654, 6.998], [3.987, 2.076, 7.281], [8.492, 9.428, 5.816], [8.877, 5.854, 10.837], [0.648, 3.95, 10.949], [7.597, 7.31, 12.624], [9.894, 3.241, 10.207], [5.31, 1.259, 6.912], [0.48, 10.253, 5.257], [3.638, 1.998, 9.912], [3.064, 2.584, 8.479], [1.184, 10.428, 9.756], [4.502, 7.658, 12.109], [2.675, 5.5, 9.114], [4.966, 7.205, 10.668], [0.227, 5.892, 13.338], [4.212, 7.955, 19.672], [4.61, 2.78, 15.417], [1.938, 9.33, 21.958], [7.544, 7.028, 16.299], [5.482, 9.578, 19.333], [3.686, 5.207, 20.137], [8.937, 9.33, 21.957], [7.703, 9.063, 16.797], [2.143, 8.131, 19.962], [3.689, 9.004, 23.771], [2.043, 6.714, 18.625], [0.931, 2.676, 16.24], [0.208, 8.124, 20.294], [1.934, 1.358, 21.757], [1.792, 0.896, 19.297], [0.233, 4.749, 20.091], [9.794, 5.39, 14.546], [5.438, 4.079, 21.957], [0.187, 0.23, 20.226], [8.938, 4.082, 21.96], [5.46, 6.206, 19.527], [7.53, 4.834, 16.998], [3.687, 1.311, 23.711], [0.187, 6.564, 23.722], [3.689, 10.443, 22.24], [6.779, 7.931, 19.719], [7.188, 6.562, 23.716], [1.939, 4.082, 21.955], [9.121, 6.481, 18.5], [7.184, 0.043, 20.193], [5.405, 1.176, 18.567], [1.998, 8.026, 16.773], [0.19, 3.752, 23.77], [5.662, 6.27, 17.574], [5.437, 7.858, 23.347], [0.187, 10.445, 22.241], [4.772, 2.437, 19.865], [7.186, 3.752, 23.772], [2.804, 2.669, 19.376], [0.187, 9.006, 23.77], [8.935, 1.358, 21.76], [0.121, 1.833, 18.344], [9.451, 5.934, 16.368], [5.493, 3.848, 18.827], [8.786, 9.518, 18.449], [8.912, 0.915, 19.519], [8.905, 4.504, 19.229], [8.937, 7.858, 23.348], [8.939, 6.61, 21.763], [3.689, 6.562, 23.719], [5.437, 2.607, 23.346], [5.435, 1.357, 21.76], [0.187, 1.312, 23.713], [2.033, 4.715, 19.034], [7.186, 9.004, 23.771], [2.386, 4.322, 17.17], [5.435, 6.605, 21.763], [10.036, 4.151, 17.525], [8.938, 2.607, 23.346], [1.937, 7.859, 23.351], [3.624, 0.082, 20.145], [7.257, 5.325, 20.161], [0.188, 5.197, 22.248], [5.439, 9.329, 21.955], [3.689, 5.196, 22.246], [7.188, 1.311, 23.718], [8.833, 7.853, 19.846], [7.188, 5.194, 22.245], [1.936, 6.61, 21.766], [1.938, 2.607, 23.343], [7.189, 10.445, 22.244], [3.688, 3.753, 23.771], [6.352, 2.643, 16.878], [10.334, 2.715, 17.12], [1.179, 9.223, 15.34], [1.814, 3.696, 16.098], [2.057, 4.081, 14.812], [0.728, 6.627, 16.42], [9.062, 2.218, 16.51], [3.007, 8.465, 13.467], [10.024, 0.384, 15.336], [2.698, 5.016, 14.073], [10.355, 9.541, 15.417], [4.003, 4.791, 13.713], [3.461, 7.788, 15.647], [8.129, 2.668, 19.176], [1.957, 9.513, 18.4], [8.95, 1.009, 15.881], [6.818, 6.03, 16.943], [7.695, 0.427, 15.997], [2.789, 0.39, 11.804], [5.874, 9.282, 17.466]]}, "structure_after_r2SCAN": {"cell_angstrom": [10.5, 10.5, 29.0], "elements": "Si O O O O Si Si O O O Si O Si O O Si Si O Si Si O O O O O O O Si O O Si O O O O O O O Si O Si Si O O Si O Si O O O O Si O O O O Si O O O Si O O Si O O Si O O Si Si Si O O O O Hf O O Hf Hf O O O O O Hf O O O O O Hf O O O Hf O O O O O O Hf O O Hf Hf Hf O O O O O Hf O O Hf Hf Hf O O Hf O O Hf O O O O Hf Hf O O Hf O Hf O Hf Hf O Hf Hf O La B O B O O O La O B B O O O O B B O O O", "tags": "11111010010010001101010101001101001111001001101010010010000111100101101111211121121112111212112221221111212212122111111222222121212211222212222211111111111111111111", "positions_angstrom": [[7.491, 5.937, 11.719], [8.691, 9.683, 12.761], [3.752, 6.445, 9.854], [8.506, 1.927, 12.974], [10.124, 7.313, 12.908], [1.683, 9.349, 5.951], [9.152, 6.925, 9.632], [3.358, 4.165, 8.547], [4.925, 0.256, 5.708], [8.938, 8.274, 10.559], [9.61, 0.079, 6.135], [5.833, 0.377, 8.175], [3.046, 1.932, 11.413], [0.012, 7.313, 8.827], [5.95, 8.423, 5.379], [5.747, 9.278, 8.445], [8.543, 2.323, 10.005], [1.706, 2.817, 11.372], [7.364, 8.308, 6.223], [4.599, 3.223, 13.864], [2.105, 6.207, 7.794], [0.167, 4.651, 12.309], [8.967, 1.576, 5.957], [7.672, 4.683, 12.714], [4.511, 8.769, 7.5], [5.485, 8.576, 9.88], [7.072, 8.589, 7.806], [4.584, 9.181, 5.906], [7.297, 2.933, 10.888], [0.259, 0.582, 12.197], [1.116, 0.447, 8.256], [9.227, 8.651, 15.79], [8.209, 4.13, 6.647], [3.106, 8.949, 5.228], [1.436, 8.698, 11.794], [6.17, 6.09, 10.797], [6.175, 2.947, 13.514], [1.833, 6.049, 13.676], [8.014, 2.541, 6.879], [8.266, 6.064, 8.548], [9.156, 0.632, 12.172], [0.682, 6.831, 7.423], [0.907, 7.991, 6.344], [8.727, 0.83, 10.619], [8.899, 8.164, 12.211], [1.533, 2.036, 8.241], [7.426, 3.097, 12.513], [8.243, 2.182, 8.451], [1.398, 5.049, 10.037], [2.145, 10.183, 7.263], [6.48, 2.259, 6.472], [1.339, 10.195, 11.339], [10.131, 0.107, 7.693], [10.202, 5.732, 6.767], [3.942, 2.41, 12.641], [7.892, 6.78, 6.054], [8.597, 5.654, 6.998], [3.987, 2.076, 7.281], [8.492, 9.428, 5.816], [8.87, 5.848, 10.834], [0.641, 3.943, 10.953], [7.581, 7.301, 12.612], [9.883, 3.221, 10.228], [5.31, 1.259, 6.912], [0.48, 10.253, 5.257], [3.64, 1.983, 9.904], [3.064, 2.584, 8.479], [1.17, 10.424, 9.758], [4.499, 7.657, 12.122], [2.675, 5.5, 9.114], [4.954, 7.211, 10.669], [0.17, 5.852, 13.367], [3.94, 8.063, 19.66], [4.536, 2.765, 15.397], [1.65, 9.453, 21.986], [7.332, 7.09, 16.288], [5.212, 9.692, 19.36], [3.402, 5.297, 20.167], [8.649, 9.453, 21.985], [7.488, 9.133, 16.823], [1.851, 8.252, 19.979], [3.4, 9.127, 23.799], [1.77, 6.817, 18.682], [0.784, 2.727, 16.322], [-0.075, 8.257, 20.361], [1.646, 1.48, 21.785], [1.508, 0.993, 19.279], [-0.082, 4.867, 20.115], [9.72, 5.366, 14.579], [5.149, 4.201, 21.985], [-0.071, 0.346, 20.256], [8.65, 4.205, 21.988], [5.18, 6.323, 19.554], [7.361, 4.926, 17.124], [3.399, 1.434, 23.739], [-0.102, 6.686, 23.75], [3.401, 10.566, 22.268], [6.508, 8.059, 19.792], [6.9, 6.685, 23.744], [1.651, 4.204, 21.983], [8.883, 6.604, 18.499], [6.903, 0.173, 20.222], [5.099, 1.291, 18.614], [1.836, 8.1, 16.791], [-0.098, 3.875, 23.798], [5.483, 6.38, 17.62], [5.149, 7.98, 23.375], [-0.102, 10.568, 22.269], [4.475, 2.576, 19.884], [6.898, 3.875, 23.8], [2.503, 2.779, 19.392], [-0.101, 9.128, 23.798], [8.647, 1.481, 21.788], [-0.16, 1.9, 18.353], [9.29, 6.048, 16.337], [5.234, 3.956, 18.856], [8.529, 9.606, 18.504], [8.648, 1.0, 19.545], [8.603, 4.613, 19.17], [8.649, 7.981, 23.376], [8.651, 6.732, 21.791], [3.401, 6.684, 23.747], [5.149, 2.729, 23.374], [5.147, 1.48, 21.788], [-0.101, 1.434, 23.741], [1.73, 4.818, 19.049], [6.898, 9.126, 23.799], [2.2, 4.428, 17.209], [5.147, 6.728, 21.791], [9.866, 4.239, 17.547], [8.65, 2.729, 23.374], [1.648, 7.982, 23.379], [3.323, 0.166, 20.177], [6.996, 5.453, 20.183], [-0.1, 5.32, 22.276], [5.15, 9.451, 21.983], [3.4, 5.318, 22.274], [6.9, 1.434, 23.746], [8.564, 7.925, 19.877], [6.9, 5.317, 22.273], [1.648, 6.732, 21.794], [1.65, 2.73, 23.371], [6.901, 10.568, 22.272], [3.399, 3.876, 23.799], [6.181, 2.704, 16.923], [10.132, 2.806, 17.13], [1.005, 9.25, 15.355], [1.675, 3.737, 16.149], [2.003, 4.034, 14.863], [0.558, 6.694, 16.455], [8.884, 2.328, 16.461], [2.956, 8.419, 13.456], [9.868, 0.428, 15.402], [2.628, 4.964, 14.109], [10.188, 9.578, 15.474], [3.923, 4.754, 13.704], [3.32, 7.844, 15.705], [7.869, 2.747, 19.127], [1.695, 9.612, 18.403], [8.792, 1.08, 15.901], [6.643, 6.121, 17.006], [7.536, 0.496, 16.045], [2.764, 0.378, 11.795], [5.672, 9.397, 17.508]]}, "run_times": ["melt and quench of 2 cells with the learned potential PET-MAD, 64 runs (164 atoms): 2,804 to 8,060 s each on 4 vCPUs (AMD EPYC, Intel Xeon).", "r²SCAN relaxation, 128 runs (164 atoms): 140 to 1,223 s each on 16 vCPUs (AMD EPYC, Intel Xeon).", "HSE06 single point, 4 runs (164 atoms): 433 to 554 s each on 16 vCPUs (AMD EPYC)."]}